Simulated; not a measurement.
{"formula": "Mg3Ru2ZnSn3", "space_group": "P-62m", "property": "plasma frequency and Fermi velocity", "method": {"name": "r²SCAN", "program": "The DFT code and BoltzTraP2 26.3.1", "known_error": "In our tests on 28 metals, its plasma frequencies missed the measured ones by 13% in the median and were mostly too high, most of all in the magnets Fe and FeSn, at 1.7 and 2.6 times the measured."}, "notes": ["BoltzTraP2 interpolated the bands from 300 irreducible k-points. The sums over the Fermi surface are at 300 K, without spin–orbit coupling. The plasma frequency is Drude's, unscreened. All electrons are taken to have one mean free path λ, which isn't calculated. Correlations that make electrons heavier are left out."], "values": {"plasma_frequency_eV": 3.65, "rms_fermi_velocity_1e5_m_per_s": 5.66, "resistivity_times_mean_free_path_1e-16_ohm_m2": 22.5, "lowest_plasma_frequency_eV": 3.35, "highest_plasma_frequency_eV": 4.17, "resistivity_times_mean_free_path_along_best_axis_1e-16_ohm_m2": 18.5, "resistivity_times_mean_free_path_along_worst_axis_1e-16_ohm_m2": 25.3}, "structure": {"cell": {"a": 7.458, "c": 3.332}, "sites": [["Mg", "3f", 0.2784, 0, 0], ["Ru", "2c", "1/3", "2/3", 0], ["Zn", "1b", 0, 0, 0.5], ["Sn", "3g", 0.615, 0, 0.5]], "relaxed_in": "r²SCAN", "starting_structure": "a calculated one from the Alexandria database"}, "ground_state": {"method": "r²SCAN", "program": "dft", "energy_above_hull_meV_per_atom": 127, "magnetic_order": "none"}, "notes_on_the_results": {"notes": ["The plasma frequency is 3.35 eV in the ab plane and 4.17 along c, with a root mean square of 3.65. On their own k-mesh, these sums have 0.28 states per eV and atom at the Fermi level.", "The resistivity times λ is 25.3 × 10⁻¹⁶ Ω m² in the ab plane and 18.5 along c, with a harmonic mean of 22.5."]}, "run_times": {"this_property": ["r²SCAN single point with band energies, 2 runs (9 atoms, 324 k-points): 39 s (bands at 64 k-points) and 57 s (bands at 132 k-points) on 4 vCPUs (Intel Xeon).", "r²SCAN single point with band energies, 3 runs (9 atoms, 324 k-points): from 12 s (bands at 300 k-points) to 36 s (bands at 320 k-points) on 16 vCPUs, summing to 72 s.", "BoltzTraP2, band interpolation and Boltzmann transport, 3 runs (9 atoms, 4 bands): from 5 s (64 irreducible k-points) to 6 s (300 irreducible k-points) on 4 vCPUs (AMD EPYC), summing to 16 s.", "Together these used 27 vCPU-minutes."]}}